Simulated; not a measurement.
{"fragment": "Ir(cyclo[C(CH2)CHCHCHCH])(cod)", "formula": "IrC14H18", "abbreviations": {"cod": "1,5-cyclooctadiene, C8H12"}, "face": "Ir(111)", "about": "Part of a network of reactions for the thermal atomic layer deposition of Ir on itself. The slab was cut from the crystal at rev-vdW-DF2's lattice (a = 3.859 Å), and is 11.1 Å thick, with its lowest 67% of atoms held. In rev-vdW-DF2's tests of this slab with Cl, CO and an adatom, a finer k-mesh than the energies' moved an energy of adsorption by up to 0.02 eV (1.0%), a wider cell (where the site was the same) by 0.05 eV (2.3%), and more held layers by 0.06 eV (2.9%), where the percentages are of those energies' mean size.", "method": "Plane-wave PAW DFT. rev-vdW-DF2 made the structures and vibrations, from starts that learned potentials proposed, and r²SCAN+rVV10, optB88-vdW and RPBE are single points on those structures. optB88-vdW is close kin to rev-vdW-DF2, so their agreement shows little, and RPBE has no dispersion, so it binds large fragments too weakly. A star marks what is adsorbed. Each fragment is alone in its cell on a clean face, where a film that grows is crowded and rough. Energies are electronic, with no zero-point energy unless they say so. The slab is Ir150, with its lowest 100 atoms held, in a cell of 1.61 nm² by 30 Å, with a dipole correction. Its k-mesh is 2×2 shifted for structures and 3×3 shifted for energies, which are extrapolated from a Gaussian smearing of 0.2 eV. Each energy had a search for lower electronic states. rev-vdW-DF2's also tested for a magnet, and the other methods have spin only where it found one. Free molecules and solids were relaxed in rev-vdW-DF2 too, in cells and meshes of their own, and each method has one cutoff for them and the slab. Atoms count as bonded within 1.22 times the sum of their covalent radii plus 0.1 Å, and hollows of different stacking aren't told apart. Wavenumbers are with the slab held still, so by the reduced mass the stretch of a bond to one of its atoms is too low, by up to about half where that atom is much the lighter.", "search": "The learned potential PET-MAD relaxed 112 starts, which were made by docking it at random sites. It then tried 96 changes to the lowest. Another learned potential relaxed 144 more starts. DFT relaxed 3 of the proposed structures.", "known_errors": ["Against 9 binding energies of H, O and small molecules on Ru, Rh and Ir, derived from measurements, the mean absolute error was 0.33 eV (29% of the mean size) in rev-vdW-DF2, 0.49 (43%) in r²SCAN+rVV10, 0.33 (29%) in optB88-vdW and 0.29 (25%) in RPBE. In rev-vdW-DF2, all of them were too strong. RPBE's error is mostly that of NH₃ and two alkanes, which it binds too weakly or not at all. In rev-vdW-DF2, 7 differences between them of over 0.2 eV (0.61 on average) were 25% off, and 100% had the right sign. So rev-vdW-DF2 missed our pass mark (0.2 eV and 25%, with differences under 50% off and 85% right in sign). Trends between faces are barely tested. No measured case had a halogen, a precursor or a large ligand, or was on Mo or a compound.", "In all 26 whole reactions that were checked against tabulated enthalpies (of metal halides, carbonyls and RuO₄), all four methods put the way from the gaseous precursor to the film too far uphill, by a mean 1.6 to 1.9 eV a molecule (47% to 57% of the mean size). Their spread doesn't show this error, and how it's shared among the steps is unknown.", "A random 75 early fragments were searched again, about three times as hard and from another seed. In rev-vdW-DF2 that found a state over 0.1 eV lower (3% of a mean formation energy) in 6 of them, by at most 0.8 eV. The larger ones among them had had about 50 to 65 starts on PET-MAD, where later ones have 112."], "first_starts_that_became_something_else_on_PET-MAD": {"Ir(cyclo[C(CH2)CCHCHCH])(cod)* + H*": 8, "IrH(cyclo[CCH2CH2CHCHCH2CH2CH])(cyclo[C(CH2)CHCHCHCH])*": 5, "Ir(cyclo[CCH2CH2CHCHCH2CH2CH])(cyclo[C(CH2)CHCHCHCH])* + H*": 4, "Ir(cyclo[C(CH2)CHCCHCH])(cod)* + H*": 4, "others": 5}, "formation_energy_eV": {"reaction": "Ir(solid) + 14 CH4(g) → Ir(cyclo[C(CH2)CHCHCHCH])(cod)* + 19 H2(g)", "rev-vdW-DF2": 11.15, "r²SCAN+rVV10": 12.35, "optB88-vdW": 11.21, "RPBE": 16.2, "range": "5.05 eV, 40% of their mean size (1.20 eV without RPBE)", "signs": "agree"}, "in_rev-vdW-DF2": {"bonded": "Ir to 3 Ir; C to 1 Ir (×4)", "bonds_to_the_slab_Å": {"Ir1–Ir(s)": [2.56, 2.67, 2.85], "C2–Ir(s)": [2.14], "C6–Ir(s)": [2.1], "C8–Ir(s)": [2.18], "C12–Ir(s)": [2.17]}, "own_bonds_Å": {"C2–C5": 1.45, "C5–C6": 1.48, "C6–C8": 1.51, "Ir1–C10": 2.13, "C8–C10": 1.5, "C5–C12": 1.46, "C10–C12": 1.52, "Ir1–C14": 2.22, "Ir1–C16": 2.23, "C14–C16": 1.41, "C16–C18": 1.52, "C18–C21": 1.54, "Ir1–C24": 2.17, "C21–C24": 1.51, "Ir1–C26": 2.18, "C24–C26": 1.43, "C26–C28": 1.52, "C14–C31": 1.51, "C28–C31": 1.54}, "bader_charge_e": 0.09, "bader_charges_e": {"Ir1": 0.38, "C2": -0.1, "C5": -0.06, "C6": -0.1, "C8": -0.08, "C10": -0.06, "C12": -0.09, "C14": -0.08, "C16": -0.08, "C18": 0.05, "C21": 0.06, "C24": -0.07, "C26": -0.1, "C28": 0.05, "C31": 0.04}, "work_function_eV": {"clean": 5.75, "with_it": 4.4}, "d_band_centre_of_the_bonded_atoms_when_clean_eV": -2.13, "largest_move_of_a_slab_atom_Å": 0.25, "wavenumbers_cm-1": "48 56 68 91 94 121 136 188 195 220 233 246 259 289 324 345 355 372 417 437 441 463 489 514 545 605 640 667 672 681 741 751 779 794 811 831 847 850 861 873 874 907 914 941 955 958 964 976 980 983 992 997 1019 1050 1053 1076 1131 1143 1159 1166 1191 1198 1206 1216 1224 1234 1276 1277 1279 1307 1314 1338 1345 1350 1399 1416 1424 1433 1440 1451 1461 2854 2908 2912 2916 2924 2936 2955 2962 2970 2981 2990 3001 3005 3012 3028 3040 3043 3055", "poses_and_their_eV_above_it_on_the_structures_mesh": [["Ir to 3 Ir; C to 1 Ir (×4)", 0.0], ["Ir to 3 Ir; C to 1 Ir (×5)", 0.15], ["Ir to 3 Ir; C to 1 Ir (×6)", 0.48]], "structure_Å": "Ir1 0.00 0.00 2.19; C2 -5.59 1.17 2.21; H3 -6.38 0.53 2.62; H4 -5.59 2.18 2.63; C5 -4.28 0.53 2.15; C6 -4.09 -0.93 2.08; H7 -4.78 -1.56 2.66; C8 -2.61 -1.16 2.24; H9 -2.34 -2.10 2.74; C10 -2.04 0.11 2.80; H11 -2.07 0.13 3.90; C12 -2.98 1.17 2.26; H13 -2.93 2.18 2.68; C14 1.22 -1.51 3.26; H15 1.18 -2.45 2.70; C16 0.11 -1.19 4.07; H17 -0.72 -1.91 4.04; C18 0.20 -0.35 5.33; H19 -0.52 -0.74 6.07; H20 1.19 -0.48 5.79; C21 -0.08 1.15 5.08; H22 0.48 1.77 5.80; H23 -1.14 1.37 5.26; C24 0.27 1.57 3.67; H25 -0.23 2.48 3.32; C26 1.53 1.27 3.08; H27 1.86 2.01 2.33; C28 2.66 0.53 3.76; H29 2.64 0.75 4.84; H30 3.62 0.92 3.38; C31 2.61 -0.99 3.51; H32 3.08 -1.55 4.34; H33 3.22 -1.22 2.61; Ir(s) -1.73 -1.18 0.24; Ir(s) 1.03 -1.15 0.01; Ir(s) -0.36 1.31 0.02; Ir(s) -5.86 1.27 0.09; Ir(s) -4.46 -1.17 0.02; Ir(s) -3.05 1.29 0.10"}, "notes_on_the_results": {"doubts": ["It has a ring that lies on the slab, and holds its Ir by only one carbon, so it's well on the way to splitting."]}, "run_times": ["a search for a fragment's poses with the learned potential PET-MAD (183 atoms): 2,111 s on 16 vCPUs (AMD EPYC).", "relaxations with a learned potential, and not DFT (183 atoms): 32 s on one shared H100.", "rev-vdW-DF2 relaxation of a slab, 4 runs (150 to 183 atoms): 177 to 1,363 s each on 16 vCPUs (AMD EPYC).", "a run of the DFT code that needed more memory, 2 runs (150 to 183 atoms): 260 to 417 s each on 16 vCPUs (AMD EPYC).", "rev-vdW-DF2 single point on a slab, with a search for lower electronic states, 2 runs (150 to 183 atoms): 962 to 1,254 s each on 32 vCPUs (AMD EPYC).", "r²SCAN+rVV10 single point on a slab, with a search for lower electronic states, 2 runs (150 to 183 atoms): 475 to 1,078 s each on 16 vCPUs (AMD EPYC).", "optB88-vdW single point on a slab, with a search for lower electronic states, 2 runs (150 to 183 atoms): 189 to 232 s each on 16 vCPUs (AMD EPYC).", "RPBE single point on a slab, with a search for lower electronic states, 2 runs (150 to 183 atoms): 123 to 249 s each on 16 vCPUs (AMD EPYC).", "rev-vdW-DF2 single point on a slab, with a search for lower electronic states (150 atoms): 111 s on 16 vCPUs (AMD EPYC).", "rev-vdW-DF2 force constants of an adsorbate by finite differences in the DFT code, 6 runs (183 atoms): 1,976 to 3,153 s each on 16 vCPUs (AMD EPYC)."]}